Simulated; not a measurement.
{"formula": "VOBrCl", "space_group": "C2", "property": "magnetic ground state among collinear orders", "method": {"name": "r²SCAN+U+rVV10 (U = 1 eV on V)", "program": "dft", "known_error": "On oxides and halides with a U in our tests, it told rightly whether a magnet has a net moment or is an antiferromagnet in 158 of 184, missed measured ordered moments by 0.3 μB on average, and gave an order to 10 of 11 that really have none. Its competing phases and elements may have used any of our builds. Put on one zero, their energies agreed within 0.13 meV per atom in nine of ten, but about one magnetic run in fifty ended in another state."}, "notes": ["The moments are spins alone, and a site's is that within a sphere whose radius is about 0.4 of its atom's shortest bond.", "In our tests on five chlorides and bromides, the gap in r²SCAN with a U was up to 1.5 eV too narrow.", "A U can give moments to a compound with one d electron that really has none, as it does the metal SrVO₃, and VO₂, whose ions really pair."], "caution": "Some of these results are doubtful; see the notes after them.", "values": {"magnetic_order": "antiferromagnetic", "kind_of_order_is_decided_in_this_method": true, "net_moment_μB_per_formula_unit": 0.0, "site_moments_μB": {"V": [0.74, -0.74], "O": [0.14, -0.14]}, "list_of_orders": [{"order": "the ground state's order (spins opposed in all of the V–V pairs at 3.44 Å, none at 3.62 Å, none at 3.72 Å, half at 6.61 Å and none at 6.64 Å)", "energy_meV_per_magnetic_atom": -1.2}, {"order": "spins opposed in all of the V–V pairs at 3.44 Å, none at 3.62 Å, none at 3.72 Å, half at 6.61 Å and all at 6.64 Å", "energy_meV_per_magnetic_atom": -1.1}, {"order": "parallel spins", "energy_meV_per_magnetic_atom": 0}, {"order": "spins opposed in none of the V–V pairs at 3.44 Å, none at 3.62 Å, none at 3.72 Å, all at 6.61 Å and all at 6.64 Å", "energy_meV_per_magnetic_atom": 0.2}, {"order": "spins opposed in all of the V–V pairs at 3.44 Å, all at 3.62 Å, all at 3.72 Å, half at 6.61 Å and half at 6.64 Å", "energy_meV_per_magnetic_atom": 3.5}]}, "structure": {"cell": {"a": 12.783, "b": 3.719, "c": 7.018, "beta": 106.34}, "sites": [["V", "4c", 0.0007, 0, 0.2415], ["O", "4c", 0.0012, 0.4376, 0.243], ["Br", "4c", 0.1423, 0.9263, 0.5745], ["Cl", "4c", 0.1356, 0.9275, 0.0679]], "relaxed_in": "r²SCAN+U+rVV10 (U = 1 eV on V)", "starting_structure": "a calculated one, made by putting other elements into a structure from the Materials Project or the Crystallography Open Database and relaxing it with the learned potential PET-OMat"}, "ground_state": {"method": "r²SCAN+U+rVV10", "program": "dft", "energy_above_hull_meV_per_atom": 1}, "notes_on_the_results": {"notes": ["By their coarse meshes of k-points, the list's energies can be several meV off.", "Spins are opposed in all of the V–V pairs at 3.38 Å and in none at 3.63 Å. The spins form (001) layers 3.2 to 3.5 Å apart, two up and two down. The pairs that O bridges at over 140° are V–O–V at 3.72 Å (179°), all parallel.", "This is the lowest state found from 16 collinear starts. The list's distances and energies, per V, are from rougher runs with fewer k-points, on the structure relaxed from parallel spins. With the two compared states relaxed and with the full k-points, this state lies 3.8 meV per V below parallel spins. The list leaves out further states, from +2.5 up.", "The electrons with a U may settle in several states, and this is the lowest that a search found in this cell."]}}